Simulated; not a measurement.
{"formula": "CsLiSO4", "space_group": "Pnma", "property": "point defect", "of": {"defect": "interstitial Li"}, "method": {"name": "DD-RSH-CAM supercell at one k-point, with the atoms held where r²SCAN left them after a search in PBEsol, and corrected for its size", "program": "VASP 6.6.1, with our DFT code for the band gap and the permittivities, and pydefect 0.10.1 for the correction"}, "notes": ["VASP then ran DD-RSH-CAM on four of the defect's structures and on the perfect cell, with the atoms held. Those are the states that were stable in r²SCAN or might become so, and the hybrid hasn't tested any other charge. The valence-band top is the perfect cell's highest level, moved by r²SCAN's step from its k-point to the true top, and the gap of 10.2 eV is DD-RSH-CAM's by our DFT code. DD-RSH-CAM's share of exact exchange falls from 100% at short range to 43% at long range, which is the inverse of the crystal's electronic permittivity, and is half way between at 0.4 Å.", "A charge more negative than 0 would be unusual for this defect, and isn't counted.", "Only its likeliest places were calculated, so a lower one may have been missed. Only the nearest neighbours are listed, so longer bonds may be left out.", "In our tests on nine oxides of Zn, Cd or main-group metals, DD-RSH-CAM's gap was always wider than the measured one, by 0.7 eV on average. So this gap may be too wide, and levels may lie nearer one edge or both than is given.", "The remaining notes are on the crystal's structure and ground state.", "The gap in r²SCAN is typically 20 to 30% too narrow, by our tests."], "caution": "Some of these results are doubtful; see the notes after them.", "structure": {"cell": {"a": 8.659, "b": 5.456, "c": 9.567}, "sites": [["Cs", "4c", 0.0034, 0.25, 0.2184], ["Li", "4c", 0.3204, 0.25, 0.9171], ["S", "4c", 0.2091, 0.25, 0.5798], ["O", "4c", 0.0391, 0.25, 0.5783], ["O", "4c", 0.2653, 0.25, 0.7255], ["O", "8d", 0.2316, 0.5291, 0.0071]], "relaxed_in": "r²SCAN", "starting_structure": "a measured one from the Crystallography Open Database"}, "values": {"host_band_gap_eV": 10.22, "stable_charges": [1, 0], "further_charges_may_be_stable": true, "transition_levels": [{"charges": "+1/0", "above_valence_band_eV": 9.02, "below_conduction_band_eV": 1.2}]}, "ground_state": {"method": "r²SCAN", "program": "our DFT code", "energy_above_hull_meV_per_atom": 0, "magnetic_order": "none"}, "notes_on_the_results": {"notes": ["The perfect crystal gains by a distortion that a defect or a carrier set off in another calculation, so it is probably unstable at 0 K, and these numbers are for the undistorted form.", "Charges from +1 to −1 were calculated, in a supercell of 56 atoms whose images lie 10.2 Å apart. There, at one mean-value k-point, away from Γ, VASP relaxed seven defect structures with PBEsol, and then, with r²SCAN, the best at each charge that the defect held. A relaxation stops, often at its first step in the second functional, once it is predicted to gain under 4 meV more in the first or 8 meV in the second, and that gain is counted. One that runs out of steps may have up to 50 meV left. The size correction (after Kumagai and Oba) uses a static permittivity taken as 6.2 to 8.7 by axis. In our DFT code's perturbation theory with r²SCAN a polar vibration is imaginary, at 39i cm⁻¹, so the crystal has no static permittivity of its own, and that vibration is taken as real and very soft.", "As the Fermi level rises through the gap, the defect's charge seems to go from +1 to 0, then −1. (+1/0) lies 9.02 eV above the valence-band top and 1.20 eV below the conduction-band bottom. (0/−1) isn't settled, and came out 9.82 eV above the valence-band top and 0.40 eV below the conduction-band bottom.", "Counting from the valence-band top, the study from r²SCAN's energies, in HSE06's gap of 7.1 eV, has (+1/0) at 5.65 eV. That puts (+1/0) 1.47 eV below HSE06's conduction-band bottom. That study's energy at a charge of 0 isn't plain r²SCAN's, whose self-interaction tends to spread a carrier. The trapped electron's energy is taken from its orbital, as calculated in the same structure without that carrier.", "At a charge of +1, it has 4 O at 1.95 to 2.12 Å and 1 Li at 2.34 Å, and one O atom has moved 0.9 Å towards it. At a charge of 0, with one unpaired electron and 67% of the atoms' spin on one Li and one Cs, it has 2 O at 1.85 Å, and one Cs atom has moved 0.9 Å away from it. At a charge of −1, it has 2 O at 1.87 Å, and one Cs atom has moved 1.1 Å away from it.", "At a charge of +1, DD-RSH-CAM leaves a force of 1.1 eV/Å, net of any in the perfect cell, on an atom, so that state might gain up to some tenths of an eV by relaxing. With self-interaction taken out, the study in r²SCAN traps an electron 1.47 eV from the conduction-band bottom, at a charge of 0. Methods can differ by half an eV or more on such a carrier, even on one structure.", "At a charge of −1 the defect has more electrons than its kind usually holds. The extra electrons may be trapped on the host's atoms beside it, and no run shows whether they would be lower if trapped far away.", "No starting structure put a second electron into the first one's distortion, so a state with two may lie lower than any here, which would deepen its level or add one.", "Another form of this crystal is 1 meV per atom lower, so this one may be unstable to a distortion that this supercell can't hold."], "on_the_method": {"known_error": "This sort of defect wasn't checked systematically, but donors' levels deeper than 0.1 eV were 0.4 eV from measured ones on average, and anion vacancies' 0.2 eV."}}, "run_times": {"this_property": ["Our DFT code, r²SCAN DFPT permittivity and Born charges with their ground state (28 atoms, 24 k-points, further k-points of its own for the field's response): 15 s on 16 vCPUs (AMD EPYC).", "Our DFT code, RPA@r²SCAN dielectric matrix at one q-point with its ground state (28 atoms, 2 k-points, 1,886 empty bands, 150 eV screening cutoff): 83 s on 16 vCPUs (AMD EPYC).", "Our DFT code, DD-RSH-CAM single point (28 atoms, 18 k-points): 90 s on 16 vCPUs (AMD EPYC).", "Our DFT code, r²SCAN single point (28 atoms, 24 k-points): 15 s on 4 vCPUs (AMD EPYC).", "Our DFT code, HSE06 single point (28 atoms, 18 k-points): 75 s on 16 vCPUs (AMD EPYC).", "Our DFT code, r²SCAN single point with band energies (28 atoms, 54 k-points, bands at 4 k-points): 20 s on 4 vCPUs (AMD EPYC).", "Our DFT code, r²SCAN DFPT Γ-point phonons, permittivity and Born charges with their ground state (28 atoms, 24 k-points, further k-points of its own for the field's response): 76 s on 16 vCPUs (AMD EPYC).", "pydefect, finite-size charge corrections, 15 runs: 2 to 3 s each on 4 vCPUs, summing to 38 s.", "Its runs, timed or not, include those on the perfect crystal, and the semilocal search for the defect's structures."]}}